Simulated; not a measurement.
{"formula": "Rb5LiO2Se", "space_group": "P4/mmm", "property": "refractive index and optical absorption", "method": {"name": "r²SCAN+rVV10 by independent particles, moved to HSE06's gap, without excitons, local fields, phonons or spin–orbit coupling", "program": "dft", "known_error": "In our tests on 54 crystals with direct gaps over 1.2 eV, it missed the refractive index measured below the gap by 3% on average, while Abbe numbers were about a quarter too high, and absorption near the edge was often only half the measured."}, "notes": ["The onsets share the error of HSE06's gap. In our tests on 150 semiconductors to which it gave 1 to 4 eV, HSE06 missed the measured gap by 0.3 eV on average, and was up to about 1 eV too narrow in ionic ones."], "caution": "The crystal's structure or ground state is in some doubt; see the notes after the results.", "values": {"refractive_index_at_long_wavelengths": 1.75, "electronic_permittivity": 3.05, "refractive_index_at_589_nm": 1.85, "refractive_index_at_589_nm_by_polarisation": {"across c": 1.87, "along c": 1.83}, "birefringence_at_long_wavelengths": 0.015, "birefringence_at_589_nm": 0.032, "abbe_number": null, "onset_of_direct_absorption_at_1_per_μm_eV": 2.39, "onset_above_band_gap_eV": 0.34, "onset_of_direct_absorption_at_10_per_μm_eV": 3.39, "direct_absorption_at_589_nm_per_μm": 0, "efficiency_of_an_ideal_solar_cell_0.5_μm_thick_by_direct_absorption_percent": 11.9}, "structure": {"cell": {"a": 5.435, "c": 9.293}, "sites": [["Rb", "1a", 0, 0, 0], ["Rb", "4i", 0, 0.5, 0.2508], ["Li", "1b", 0, 0, 0.5], ["O", "2g", 0, 0, 0.3101], ["Se", "1c", 0.5, 0.5, 0]], "relaxed_in": "r²SCAN+rVV10", "starting_structure": "a calculated one from the Alexandria database"}, "ground_state": {"method": "r²SCAN+rVV10", "program": "dft", "energy_above_hull_meV_per_atom": 34, "magnetic_order": "none"}, "notes_on_the_results": {"notes": ["Every transition is moved up by 0.96 eV, which makes the least direct gap 2.07 eV, as in HSE06. That is also its band gap, to within 0.02 eV.", "The transition across r²SCAN+rVV10's least direct gap, at Γ, is forbidden or nearly so: its Kane energy 2|p|²/m is under 0.01 eV. The first transition at that point whose mean Kane energy is 1 eV or more lies 0.83 eV higher.", "Direct absorption that is under 1 per μm, but can still matter in a thick piece, begins at the least direct gap of 2.07 eV.", "Some polarisation reaches 1 per μm at 2.36 eV, and at 2.72 eV all of them do, a spread of 0.36 eV. By axis, it is first reached at 2.36 eV across c and 2.72 eV along c.", "Up to 9 eV, the mean ε₂, smoothed by 0.1 eV, has peaks of 1.5 at 3.7 eV, 2.8 at 5.8 eV, 3.5 at 6.5 eV and 3.1 at 7.3 eV.", "The mean index rises by 0.1144 from 656 to 486 nm, for an Abbe number of 7.5, which doesn't count, since the crystal absorbs at or near those wavelengths.", "Sunlight (AM1.5G) offers 13.4 mA/cm² above the band gap of 2.05 eV, of which a film 500 nm thick on a mirror, with no reflection at its front, absorbs 7.4. With only the radiative loss of a perfect absorber with that gap, a film's efficiency would be 11.9%.", "The remaining notes are on the crystal's structure and ground state.", "At its size, the gap in r²SCAN+rVV10 is typically 20 to 40% too narrow, by our tests, and can be under half the real one."]}, "run_times": {"this_property": ["HSE06 single point with band energies (9 atoms, 75 k-points, bands at 3 k-points): 25 s on 16 vCPUs (Intel Xeon).", "r²SCAN+rVV10 single point with independent-particle optics (9 atoms, 75 k-points, 87 bands, k·p interpolation between the k-points): 28 s on 4 vCPUs (Intel Xeon).", "r²SCAN+rVV10 single point with independent-particle optics (9 atoms, 75 k-points, 1 k-point for the optics, 15 empty bands): 18 s on 4 vCPUs (Intel Xeon).", "Together these used 9.7 vCPU-minutes."]}}